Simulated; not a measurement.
{"formula": "Ca3Ge2As4", "space_group": "P2_1/c", "property": "Seebeck coefficient against doping and temperature", "of": {"carriers": "holes"}, "method": {"name": "Boltzmann equation at a constant relaxation time, on r²SCAN's bands with spin–orbit coupling", "program": "The DFT code and BoltzTraP2 26.3.1", "known_error": "In our tests on 18 doped crystals with gaps under 1 eV in r²SCAN, it missed 76 measured coefficients by 24 μV/K in the median, and nine in ten by under 100. Our checks add no k-points between the lines that a note describes, so a value can occasionally be off by several times what they show, above all where many bands cross near an edge, as in a supercell."}, "notes": ["Each mass is that of one parabolic band with as many holes and the same conductivity or Seebeck coefficient. Those are of the holes alone, and count the undoped crystal's own among them.", "The values without an axis are for grains of all orientations side by side. In so low a symmetry the axes are the conductivity's principal ones, which are found anew at each doping and temperature.", "While one sign of carrier conducts, the coefficient depends on how the relaxation time changes with energy, and not on its length. The second set of values has scattering in proportion to the density of states, which in doped crystals missed measurements by more, nearly always falling short, and sometimes had the wrong sign.", "Doping only moves the Fermi level in the static crystal's bands, which is crude at 10²¹ per cm³. Phonon drag and polarons are left out, and whether the crystal can be so doped or so heated isn't calculated."], "caution": "Some of these results are doubtful; see the notes after them.", "structure": {"cell": {"a": 7.311, "b": 17.932, "c": 7.271, "beta": 111.66}, "sites": [["Ca", "4e", 0.2176, 0.1833, 0.0127], ["Ca", "4e", 0.2556, 0.0583, 0.5115], ["Ca", "4e", 0.2627, 0.5616, 0.5022], ["Ge", "4e", 0.2096, 0.6271, 0.0311], ["Ge", "4e", 0.3185, 0.7409, 0.9205], ["As", "4e", 0.0027, 0.5595, 0.7453], ["As", "4e", 0.03, 0.6862, 0.2238], ["As", "4e", 0.4857, 0.1954, 0.7684], ["As", "4e", 0.4946, 0.0659, 0.2526]], "relaxed_in": "r²SCAN", "starting_structure": "a measured one from the Crystallography Open Database"}, "values": {"net_doping_per_cm3": [1e+18, 1e+19, 1e+20, 1e+21], "seebeck_coefficient_microvolt_per_K": {"300 K": [426, 233, 76, 40], "600 K": [517, 321, 145, 68], "900 K": [359, 386, 206, 90]}, "seebeck_coefficient_with_scattering_by_density_of_states_microvolt_per_K": {"300 K": [380, 189, 35, -8], "600 K": [458, 262, 79, -17], "900 K": [424, 312, 123, -11]}, "seebeck_coefficient_by_axis_microvolt_per_K": {"best conducting": {"300 K": [418, 224, 68, 44], "600 K": [507, 312, 138, 77], "900 K": [251, 377, 202, 100]}, "second": {"300 K": [424, 230, 67, 37], "600 K": [499, 302, 114, 67], "900 K": [445, 430, 246, 91]}, "third": {"300 K": [451, 258, 100, null], "600 K": [558, 362, 184, null], "900 K": [443, 352, 163, null]}}, "conductivity_over_relaxation_time_1e18_per_ohm_m_s": {"300 K": [0.047, 0.47, 4.0, 18], "600 K": [0.039, 0.39, 3.3, 17], "900 K": [0.041, 0.3, 2.7, 15]}, "conductivity_over_relaxation_time_by_axis_1e18_per_ohm_m_s": {"best conducting": {"300 K": [0.064, 0.62, 4.8, 27], "600 K": [0.049, 0.48, 4.0, 24], "900 K": [0.055, 0.36, 3.1, 21]}, "second": {"300 K": [0.05, 0.49, 4.1, 20], "600 K": [0.039, 0.38, 3.1, 19], "900 K": [0.037, 0.28, 2.7, 17]}, "third": {"300 K": [0.027, 0.28, 3.1, null], "600 K": [0.03, 0.3, 3.0, null], "900 K": [0.033, 0.26, 2.1, null]}}, "undoped_seebeck_coefficient_microvolt_per_K": {"600 K": -105, "900 K": -143}, "undoped_seebeck_coefficient_with_scattering_by_density_of_states_microvolt_per_K": {"600 K": 383, "900 K": 184}, "undoped_seebeck_coefficient_by_axis_microvolt_per_K": {"best conducting": {"600 K": -304, "900 K": -304}, "second": {"600 K": -80, "900 K": -18}, "third": {"600 K": 352, "900 K": null}}, "undoped_conductivity_over_relaxation_time_1e18_per_ohm_m_s": {"600 K": 0.00094, "900 K": 0.03}, "undoped_conductivity_over_relaxation_time_by_axis_1e18_per_ohm_m_s": {"best conducting": {"600 K": 0.0015, "900 K": 0.049}, "second": {"600 K": 0.00071, "900 K": 0.024}, "third": {"600 K": 0.00062, "900 K": 0.018}}, "undoped_carriers_of_each_sign_per_cm3": {"600 K": 1.1e+16, "900 K": 4.2e+17}, "fermi_level_below_the_valence_band_top_eV": {"300 K": [-0.06, 0.0, 0.11, 0.36], "600 K": [-0.19, -0.07, 0.09, 0.34], "900 K": [-0.33, -0.17, 0.03, 0.31]}, "conductivity_mass_in_electron_masses": {"300 K": [0.6, 0.6, 0.71, 1.6], "600 K": [0.72, 0.73, 0.84, 1.7], "900 K": [0.93, 0.94, 1.1, 1.9]}, "seebeck_mass_in_electron_masses": {"300 K": [0.59, 0.59, 0.56, 1.3], "600 K": [0.6, 0.6, 0.62, 1.2], "900 K": [0.69, 0.69, 0.73, 1.1]}, "highest_power_factor_over_relaxation_time_1e10_W_per_m_K2_s": {"300 K": 3.0, "600 K": 7.7, "900 K": 13}, "doping_at_that_power_factor_per_cm3": {"300 K": 3e+19, "600 K": 1e+21, "900 K": 5e+20}, "seebeck_coefficient_at_that_power_factor_microvolt_per_K": {"300 K": 148, "600 K": 68, "900 K": 117}, "with_a_coefficient_of_at_least_100_microvolt_per_K": {"highest_power_factor_over_relaxation_time_1e10_W_per_m_K2_s": {"600 K": 7.0}, "doping_at_that_power_factor_per_cm3": {"600 K": 9e+19}, "seebeck_coefficient_at_that_power_factor_microvolt_per_K": {"600 K": 152}}, "gap_of_these_bands_eV": 0.9}, "ground_state": {"method": "r²SCAN", "program": "dft", "energy_above_hull_meV_per_atom": 0, "magnetic_order": "none"}, "notes_on_the_results": {"notes": ["The undoped crystal's own electrons and holes change the coefficient by 10 μV/K or more up to 10¹⁸ per cm³ at 900 K, and the second set's often at heavier doping and lower temperature too. Those values hang on the gap, and on giving electrons and holes the same relaxation time. r²SCAN usually makes a gap too narrow. In the DFT code and without spin–orbit coupling, HSE06 gives these bands a gap of 1.22 eV.", "The bands have a gap of 0.90 eV, against a gap of 0.92 eV without spin–orbit coupling.", "The sums count the calculated bands' states within 1.2 eV of the band edges, with BoltzTraP2's limit on the Fermi function's argument (fd._FD_XMAX) set to 60. For the second set, our script finds the mean squared velocity at each energy in bins of 0.005 meV, on up to eight randomly shifted k-meshes.", "BoltzTraP2 interpolated the bands from 828 k-points that symmetry leaves distinct, and misses further points near the edges by about 1 meV. The crystal's lattice planes lie up to 17.9 Å apart, so each k-point near a band edge was put on a line of 16 across the zone, at right angles to those planes. As a check, the sums were repeated with lines of half as many, and with a Fourier series that is smoother from one line to the next, each time with other random shifts. That changes the given tables of Seebeck coefficients and conductivities by 4% or less, with a coefficient's size taken as at least 86 μV/K and at most 500. Any that it changes by over 5%, or doesn't give, is null, as is an axis's coefficient wherever its conductivity is. So is any mass or power factor that rests on one, or itself changes by over 10%, or whose best doping isn't settled.", "The undoped values hang on the gap, and the coefficient above all on the assumption that electrons and holes have the same relaxation time. At 600 and 900 K the two sets disagree even in its sign, so the bands alone don't settle it. At 600 K they hold only for a perfect crystal, since a real one's defects can outnumber so few carriers. At 300 K so few carriers cross the gap that they aren't given.", "The highest power factor is sought among the dopings of 10¹⁷ to 10²¹ per cm³ that give the coefficient the carriers' own sign, and leave the Fermi level within 0.5 eV of the gap. At 600 K it is still rising at one of those limits. At 600 K its coefficient is under 100 μV/K in size, so the carriers' own conduction of heat would leave a poor thermoelectric.", "The remaining notes are on the crystal's structure and ground state.", "At its size, the gap in r²SCAN is typically 20 to 40% too narrow, by our tests, and can be under half the real one."]}, "run_times": {"this_property": ["r²SCAN+SOC single point with band energies, 6 runs (36 atoms, 24 k-points): from 78 s (bands at 24 k-points) to 8.8 min (bands at 64 k-points) on 16 vCPUs, summing to 35 min.", "r²SCAN+SOC single point with band energies, 7 runs (36 atoms, 24 k-points): from 4.5 min (bands at 79 k-points) to 17 min (bands at 78 k-points) on 16 vCPUs (Intel Xeon), summing to 68 min.", "BoltzTraP2, band interpolation and Boltzmann transport, 3 runs (36 atoms, 26 bands): from 16 s (429 irreducible k-points) to 52 s (828 irreducible k-points) on 4 vCPUs (Intel Xeon), summing to 1.8 min.", "Together these used 27 vCPU-hours."]}}